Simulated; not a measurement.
{"formula": "PtSb2", "space_group": "Pa-3", "property": "the elastic constants, and the bulk, shear and Young's moduli", "method": {"name": "small strains, starting from the crystal as relaxed in r²SCAN", "program": "our DFT code", "run_in": "r²SCAN", "as_run": ["Our DFT code strained the relaxed crystal, in r²SCAN."], "in_general": "The cell is strained slightly along each independent direction, its atoms are relaxed, and the elastic constants are read from the stresses, in the ground state's own method and magnetic order. The moduli are Hill's means for a dense polycrystal at 0 K. They say how a perfect crystal gives at first, and nothing of when it yields or breaks. Our DFT code, VASP or ABINIT gives the forces and stresses, and our own scripts fit the constants to them. Outside our DFT code they also relax the atoms, and they correct VASP's stress for its cutoff."}, "notes": ["Our DFT code strained the relaxed crystal, in r²SCAN."], "values": {"bulk_modulus_in_GPa": 117, "shear_modulus_in_GPa": 70, "Young's_modulus_in_GPa": 176}, "structure": {"cell": {"a": 6.504}, "sites": [["Pt", "4a", 0, 0, 0], ["Sb", "8c", 0.3754, 0.3754, 0.3754]], "relaxed_in": "r²SCAN", "starting_structure": "a measured one from the Crystallography Open Database"}, "notes_on_the_results": {"notes": ["Elastic constants in GPa (atoms relaxed under strains of about 2%): C₁₁ = 245, C₁₂ = 53.8, C₄₄ = 57.5.", "A polycrystal, by Hill's mean: bulk modulus 117 GPa, shear modulus 70.5 GPa, Young's modulus 176 GPa, Poisson's ratio 0.25."]}, "run_times": {"this_calculation": ["Our DFT code, r²SCAN relaxation in a fixed cell for the elastic constants, 2 runs (12 atoms, 11×11×11 k-mesh, 4 steps): 3.1 to 3.4 min each on 16 vCPUs (AMD EPYC)."]}}